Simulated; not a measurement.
{"material": "In₀.₀₆₂₅Al₀.₅Ga₀.₄₃₇₅N/Al₀.₂₅Ga₀.₇₅N on GaN(0001)", "family": "junctions of wurtzite nitrides and oxides", "design": {"substrate": "GaN", "face": "0001", "first": "In0.0625Al0.5Ga0.4375N", "second": "Al0.25Ga0.75N"}, "junction": "In₀.₀₆₂₅Al₀.₅Ga₀.₄₃₇₅N/Al₀.₂₅Ga₀.₇₅N on GaN(0001)", "substrate": "GaN", "face": "0001", "method": "VASP. Each layer is strained to the substrate's lattice and relaxed in r²SCAN+rVV10. Its band edges are HSE06's, plus the shift that spin–orbit coupling gives the valence edge in r²SCAN. A superlattice of the two, relaxed in r²SCAN, lines them up. An alloy's conduction edge is the centre of its lowest unfolded valley.", "check_against_measurements": {"summary": "Against ten measured wurtzite junctions, all with GaN or ZnO as one side, changes in the barrier for holes were worse than predicting none. That comes from ScAlN on GaN, which missed a second-hand value (Jin et al., 2020, as quoted by Lonergan et al., 2026) by 0.79 eV. Our DFT code gives the same barrier within 0.01, and the cause is unchecked. Scandium was left out of these rules after that was seen. The other nine missed by 0.07 on average, where their measured barriers average only 0.11 and none is over 0.25, so they miss the bar too. Of four barriers for electrons, two came out at about half the measured value, and one at over twice it. Larger barriers are unchecked, and the gaps weren't scored.", "properties": {"barrier for electrons": {"bar": "missed, with only four measured junctions against the six needed, which were 0.18 eV off on barriers that average 0.33", "least_change_taken_as_resolved": "0.35 eV"}, "barrier for holes": {"bar": "missed, with an error in a change of 0.25 eV, or 0.09 without one junction with scandium, where predicting no change has 0.17 and the bar is half of that", "least_change_taken_as_resolved": "0.35 eV"}}, "failed": {"barrier for holes, counting one junction with scandium, which was then left out of the family": "an error in a change of 0.25 eV, against a bar of 0.09 and 0.17 for predicting no change"}}, "limits": "The atoms are at rest and the interfaces abrupt. Each layer is taken as coherent and uniform, whether or not it could be grown so. This method's gaps are mostly too small, by up to about 0.3 eV in cubic III–V compounds, 0.5 in cubic II–VI ones and 0.9 in ZnO, so it can close a narrow gap that is really open. On this polar face the layers' polarisation gives them fields. The barriers are the steps at the interfaces, without those. An alloy's small cell can split its top valence bands without any strain, which lifts its valence edge. The small cell also mixes the valleys, so the conduction edge can lie 0.3 eV above the cell's lowest level, and is then uncertain by about 0.1. The line-up is the mean over two cuts of the alloy's cell, of which the first is shown.", "definition": "A barrier is the step in energy that a carrier meets in passing from the first layer into the second, as the mean of the superlattice's two interfaces. For electrons it is the second layer's conduction edge less the first's, and for holes the first layer's valence edge less the second's.", "barriers_eV": {"HSE06": {"electrons": -0.084, "holes": -0.032}, "HSE06 with spin–orbit coupling": {"electrons": -0.084, "holes": -0.032}}, "alignment_as_calculated": "of type I, with both carriers in the second layer, though its smaller barrier is near enough to zero for the method's error to change the type", "fields_along_0001_in_the_superlattices_layers_MV_per_cm": [1.0, -0.4], "first_layer": {"material": "In0.0625Al0.5Ga0.4375N", "cell": "one special quasirandom structure of 32 atoms", "unstrained_a_by_Vegards_law_A": 3.164, "mean_strain_in_plane_percent": 0.57, "strain_along_growth_axis_percent": -0.08, "mean_tensile_stress_in_plane_GPa": 2.8, "mean_bond_lengths_A": {"Al–N": 1.904, "Ga–N": 1.957, "In–N": 2.096}, "band_gap_eV": {"HSE06": 3.799, "HSE06 with spin–orbit coupling": 3.799}, "HSE06_valleys_above_conduction_edge_eV": {"Γ": [0.0], "U": [1.75, 1.73, 1.75], "K": [2.34], "M": [2.5, 2.5, 2.56]}, "r2SCAN_splitting_of_top_two_valence_bands_by_strain_and_the_cells_low_symmetry_eV": 0.095, "structure_before_relaxing": {"cell_A": [[6.364, 0.0, 0.0], [-3.182, 5.511, 0.0], [0.0, 0.0, 10.183]], "symbols": ["Al", "N", "In", "N", "Al", "N", "Ga", "N", "Al", "N", "Ga", "N", "Ga", "N", "Al", "N", "Ga", "N", "Al", "N", "Ga", "N", "Al", "N", "Al", "N", "Ga", "N", "Ga", "N", "Al", "N"], "positions_A": [[0.0, 1.837, 1.273], [0.0, 1.837, 3.182], [1.591, 0.919, 3.819], [1.591, 0.919, 0.636], [0.0, 1.837, 6.365], [0.0, 1.837, 8.274], [1.591, 0.919, 8.91], [1.591, 0.919, 5.728], [-1.591, 4.593, 1.273], [-1.591, 4.593, 3.182], [0.0, 3.674, 3.819], [0.0, 3.674, 0.636], [-1.591, 4.593, 6.365], [-1.591, 4.593, 8.274], [0.0, 3.674, 8.91], [0.0, 3.674, 5.728], [3.182, 1.837, 1.273], [3.182, 1.837, 3.182], [4.773, 0.919, 3.819], [4.773, 0.919, 0.636], [3.182, 1.837, 6.365], [3.182, 1.837, 8.274], [4.773, 0.919, 8.91], [4.773, 0.919, 5.728], [1.591, 4.593, 1.273], [1.591, 4.593, 3.182], [3.182, 3.674, 3.819], [3.182, 3.674, 0.636], [1.591, 4.593, 6.365], [1.591, 4.593, 8.274], [3.182, 3.674, 8.91], [3.182, 3.674, 5.728]]}, "structure_after_relaxing": {"cell_A": [[6.364, 0.0, 0.0], [-3.182, 5.511, 0.0], [0.0, 0.0, 10.21]], "symbols": ["Al", "N", "In", "N", "Al", "N", "Ga", "N", "Al", "N", "Ga", "N", "Ga", "N", "Al", "N", "Ga", "N", "Al", "N", "Ga", "N", "Al", "N", "Al", "N", "Ga", "N", "Ga", "N", "Al", "N"], "positions_A": [[-0.023, 1.848, 1.22], [-0.13, 1.869, 3.097], [1.58, 0.914, 3.825], [1.554, 0.903, 0.69], [-0.019, 1.844, 6.423], [-0.053, 1.868, 8.32], [1.579, 0.926, 8.931], [1.558, 0.937, 5.953], [-1.589, 4.57, 1.203], [-1.587, 4.48, 3.077], [-0.006, 3.664, 3.786], [0.012, 3.675, 0.63], [-1.585, 4.57, 6.432], [-1.591, 4.544, 8.385], [0.006, 3.673, 8.942], [0.002, 3.63, 5.766], [3.205, 1.845, 1.223], [3.309, 1.866, 3.162], [4.783, 0.926, 3.792], [4.811, 0.889, 0.608], [3.21, 1.843, 6.42], [3.224, 1.863, 8.379], [4.777, 0.914, 8.935], [4.817, 0.94, 5.717], [1.588, 4.597, 1.236], [1.588, 4.636, 3.155], [3.188, 3.676, 3.784], [3.169, 3.719, 0.622], [1.591, 4.599, 6.38], [1.588, 4.595, 8.354], [3.172, 3.682, 8.944], [3.186, 3.676, 5.751]]}}, "second_layer": {"material": "Al0.25Ga0.75N", "cell": "one special quasirandom structure of 32 atoms", "unstrained_a_by_Vegards_law_A": 3.162, "mean_strain_in_plane_percent": 0.63, "strain_along_growth_axis_percent": -0.18, "mean_tensile_stress_in_plane_GPa": 3.1, "mean_bond_lengths_A": {"Al–N": 1.901, "Ga–N": 1.952}, "band_gap_eV": {"HSE06": 3.684, "HSE06 with spin–orbit coupling": 3.683}, "HSE06_valleys_above_conduction_edge_eV": {"Γ": [0.0], "U": [1.89, 1.89, 1.88], "K": [2.65], "M": [2.69, 2.66, 2.66]}, "r2SCAN_splitting_of_top_two_valence_bands_by_strain_and_the_cells_low_symmetry_eV": 0.035, "structure_before_relaxing": {"cell_A": [[6.364, 0.0, 0.0], [-3.182, 5.511, 0.0], [0.0, 0.0, 10.217]], "symbols": ["Al", "N", "Ga", "N", "Ga", "N", "Ga", "N", "Ga", "N", "Al", "N", "Ga", "N", "Ga", "N", "Ga", "N", "Ga", "N", "Al", "N", "Ga", "N", "Ga", "N", "Ga", "N", "Al", "N", "Ga", "N"], "positions_A": [[0.0, 1.837, 1.277], [0.0, 1.837, 3.193], [1.591, 0.919, 3.831], [1.591, 0.919, 0.639], [0.0, 1.837, 6.386], [0.0, 1.837, 8.302], [1.591, 0.919, 8.94], [1.591, 0.919, 5.747], [-1.591, 4.593, 1.277], [-1.591, 4.593, 3.193], [0.0, 3.674, 3.831], [0.0, 3.674, 0.639], [-1.591, 4.593, 6.386], [-1.591, 4.593, 8.302], [0.0, 3.674, 8.94], [0.0, 3.674, 5.747], [3.182, 1.837, 1.277], [3.182, 1.837, 3.193], [4.773, 0.919, 3.831], [4.773, 0.919, 0.639], [3.182, 1.837, 6.386], [3.182, 1.837, 8.302], [4.773, 0.919, 8.94], [4.773, 0.919, 5.747], [1.591, 4.593, 1.277], [1.591, 4.593, 3.193], [3.182, 3.674, 3.831], [3.182, 3.674, 0.639], [1.591, 4.593, 6.386], [1.591, 4.593, 8.302], [3.182, 3.674, 8.94], [3.182, 3.674, 5.747]]}, "structure_after_relaxing": {"cell_A": [[6.364, 0.0, 0.0], [-3.182, 5.511, 0.0], [0.0, 0.0, 10.238]], "symbols": ["Al", "N", "Ga", "N", "Ga", "N", "Ga", "N", "Ga", "N", "Al", "N", "Ga", "N", "Ga", "N", "Ga", "N", "Ga", "N", "Al", "N", "Ga", "N", "Ga", "N", "Ga", "N", "Al", "N", "Ga", "N"], "positions_A": [[-0.002, 1.839, 1.278], [-0.004, 1.877, 3.183], [1.586, 0.923, 3.83], [1.555, 0.938, 0.673], [0.0, 1.843, 6.38], [-0.0, 1.839, 8.323], [1.593, 0.923, 8.95], [1.625, 0.94, 5.781], [-1.59, 4.59, 1.278], [-1.56, 4.571, 3.239], [0.001, 3.669, 3.828], [0.002, 3.634, 0.667], [-1.582, 4.59, 6.378], [-1.586, 4.593, 8.329], [0.007, 3.675, 8.951], [0.037, 3.692, 5.725], [3.183, 1.837, 1.269], [3.184, 1.839, 3.212], [4.776, 0.92, 3.839], [4.809, 0.936, 0.664], [3.184, 1.836, 6.385], [3.182, 1.833, 8.281], [4.771, 0.915, 8.94], [4.74, 0.9, 5.8], [1.589, 4.593, 1.28], [1.558, 4.574, 3.233], [3.179, 3.674, 3.85], [3.179, 3.676, 0.641], [1.586, 4.591, 6.372], [1.585, 4.593, 8.271], [3.175, 3.673, 8.927], [3.148, 3.654, 5.81]]}}, "superlattice_before_relaxing": {"cell_A": [[6.364, 0.0, 0.0], [-3.182, 5.511, 0.0], [0.0, 0.0, 30.671]], "symbols": ["Al", "N", "In", "N", "Al", "N", "Ga", "N", "Al", "N", "Ga", "N", "Ga", "N", "Al", "N", "Ga", "N", "Al", "N", "Ga", "N", "Al", "N", "Al", "N", "Ga", "N", "Ga", "N", "Al", "N", "Al", "N", "In", "N", "Al", "N", "Ga", "N", "Ga", "N", "Al", "N", "Al", "N", "Ga", "N", "Al", "N", "Ga", "N", "Ga", "N", "Ga", "N", "Ga", "N", "Al", "N", "Ga", "N", "Ga", "N", "Ga", "N", "Ga", "N", "Al", "N", "Ga", "N", "Ga", "N", "Ga", "N", "Al", "N", "Ga", "N", "Al", "N", "Ga", "N", "Ga", "N", "Al", "N", "Ga", "N", "Ga", "N", "Ga", "N", "Ga", "N"], "positions_A": [[-0.023, 1.848, 1.22], [-0.13, 1.869, 3.097], [1.58, 0.914, 3.825], [1.554, 0.903, 0.69], [-0.019, 1.844, 6.423], [-0.053, 1.868, 8.32], [1.579, 0.926, 8.931], [1.558, 0.937, 5.953], [-1.589, 4.57, 1.203], [-1.587, 4.48, 3.077], [-0.006, 3.664, 3.786], [0.012, 3.675, 0.63], [-1.585, 4.57, 6.432], [-1.591, 4.544, 8.385], [0.006, 3.673, 8.942], [0.002, 3.63, 5.766], [3.205, 1.845, 1.223], [3.309, 1.866, 3.162], [4.783, 0.926, 3.792], [4.811, 0.889, 0.608], [3.21, 1.843, 6.42], [3.224, 1.863, 8.379], [4.777, 0.914, 8.935], [4.817, 0.94, 5.717], [1.588, 4.597, 1.236], [1.588, 4.636, 3.155], [3.188, 3.676, 3.784], [3.169, 3.719, 0.622], [1.591, 4.599, 6.38], [1.588, 4.595, 8.354], [3.172, 3.682, 8.944], [3.186, 3.676, 5.751], [-0.023, 1.848, 11.429], [-0.13, 1.869, 13.306], [1.58, 0.914, 14.035], [1.554, 0.903, 10.9], [-1.589, 4.57, 11.412], [-1.587, 4.48, 13.286], [-0.006, 3.664, 13.996], [0.012, 3.675, 10.839], [3.205, 1.845, 11.432], [3.309, 1.866, 13.372], [4.783, 0.926, 14.002], [4.811, 0.889, 10.818], [1.588, 4.597, 11.445], [1.588, 4.636, 13.365], [3.188, 3.676, 13.994], [3.169, 3.719, 10.832], [-0.002, 1.839, 16.592], [-0.004, 1.877, 18.497], [1.586, 0.923, 19.144], [1.555, 0.938, 15.987], [0.0, 1.843, 21.694], [-0.0, 1.839, 23.637], [1.593, 0.923, 24.264], [1.625, 0.94, 21.095], [-1.59, 4.59, 16.593], [-1.56, 4.571, 18.553], [0.001, 3.669, 19.143], [0.002, 3.634, 15.981], [-1.582, 4.59, 21.693], [-1.586, 4.593, 23.643], [0.007, 3.675, 24.266], [0.037, 3.692, 21.04], [3.183, 1.837, 16.583], [3.184, 1.839, 18.526], [4.776, 0.92, 19.154], [4.809, 0.936, 15.978], [3.184, 1.836, 21.699], [3.182, 1.833, 23.596], [4.771, 0.915, 24.254], [4.74, 0.9, 21.115], [1.589, 4.593, 16.594], [1.558, 4.574, 18.548], [3.179, 3.674, 19.164], [3.179, 3.676, 15.956], [1.586, 4.591, 21.686], [1.585, 4.593, 23.585], [3.175, 3.673, 24.242], [3.148, 3.654, 21.124], [-0.002, 1.839, 26.83], [-0.004, 1.877, 28.735], [1.586, 0.923, 29.382], [1.555, 0.938, 26.225], [-1.59, 4.59, 26.83], [-1.56, 4.571, 28.791], [0.001, 3.669, 29.38], [0.002, 3.634, 26.219], [3.183, 1.837, 26.821], [3.184, 1.839, 28.764], [4.776, 0.92, 29.391], [4.809, 0.936, 26.216], [1.589, 4.593, 26.832], [1.558, 4.574, 28.786], [3.179, 3.674, 29.402], [3.179, 3.676, 26.194]]}, "superlattice_after_relaxing": {"cell_A": [[6.364, 0.0, 0.0], [-3.182, 5.511, 0.0], [0.0, 0.0, 30.671]], "symbols": ["Al", "N", "In", "N", "Al", "N", "Ga", "N", "Al", "N", "Ga", "N", "Ga", "N", "Al", "N", "Ga", "N", "Al", "N", "Ga", "N", "Al", "N", "Al", "N", "Ga", "N", "Ga", "N", "Al", "N", "Al", "N", "In", "N", "Al", "N", "Ga", "N", "Ga", "N", "Al", "N", "Al", "N", "Ga", "N", "Al", "N", "Ga", "N", "Ga", "N", "Ga", "N", "Ga", "N", "Al", "N", "Ga", "N", "Ga", "N", "Ga", "N", "Ga", "N", "Al", "N", "Ga", "N", "Ga", "N", "Ga", "N", "Al", "N", "Ga", "N", "Al", "N", "Ga", "N", "Ga", "N", "Al", "N", "Ga", "N", "Ga", "N", "Ga", "N", "Ga", "N"], "positions_A": [[-0.018, 1.85, 1.222], [-0.126, 1.869, 3.097], [1.58, 0.911, 3.831], [1.554, 0.9, 0.683], [-0.017, 1.842, 6.422], [-0.052, 1.866, 8.316], [1.581, 0.924, 8.928], [1.56, 0.935, 5.954], [-1.582, 4.57, 1.208], [-1.581, 4.48, 3.078], [-0.003, 3.662, 3.791], [0.01, 3.672, 0.612], [-1.584, 4.568, 6.434], [-1.591, 4.541, 8.383], [0.007, 3.671, 8.937], [0.004, 3.629, 5.767], [3.202, 1.84, 1.234], [3.309, 1.862, 3.169], [4.786, 0.925, 3.79], [4.812, 0.89, 0.642], [3.213, 1.841, 6.417], [3.226, 1.861, 8.374], [4.778, 0.912, 8.929], [4.82, 0.937, 5.714], [1.583, 4.592, 1.239], [1.587, 4.633, 3.155], [3.191, 3.675, 3.782], [3.173, 3.716, 0.66], [1.594, 4.597, 6.379], [1.589, 4.593, 8.35], [3.172, 3.679, 8.94], [3.189, 3.675, 5.748], [-0.024, 1.846, 11.418], [-0.132, 1.867, 13.29], [1.576, 0.911, 14.018], [1.554, 0.902, 10.892], [-1.589, 4.568, 11.401], [-1.588, 4.478, 13.27], [-0.007, 3.661, 13.982], [0.013, 3.673, 10.831], [3.205, 1.843, 11.428], [3.308, 1.865, 13.364], [4.783, 0.925, 13.989], [4.81, 0.886, 10.809], [1.588, 4.595, 11.436], [1.587, 4.635, 13.353], [3.188, 3.677, 13.984], [3.168, 3.716, 10.825], [-0.019, 1.844, 16.618], [-0.021, 1.887, 18.518], [1.582, 0.929, 19.134], [1.552, 0.936, 16.14], [0.001, 1.846, 21.694], [-0.001, 1.841, 23.638], [1.592, 0.925, 24.263], [1.624, 0.945, 21.091], [-1.586, 4.573, 16.628], [-1.562, 4.564, 18.579], [0.001, 3.674, 19.157], [-0.001, 3.629, 15.958], [-1.584, 4.596, 21.689], [-1.587, 4.597, 23.641], [0.004, 3.677, 24.262], [0.039, 3.697, 21.05], [3.206, 1.842, 16.598], [3.192, 1.846, 18.541], [4.772, 0.919, 19.17], [4.818, 0.939, 15.914], [3.181, 1.839, 21.7], [3.181, 1.836, 23.596], [4.77, 0.919, 24.254], [4.738, 0.9, 21.126], [1.588, 4.599, 16.57], [1.552, 4.578, 18.537], [3.171, 3.678, 19.174], [3.186, 3.679, 15.947], [1.585, 4.595, 21.697], [1.585, 4.596, 23.592], [3.176, 3.675, 24.24], [3.143, 3.658, 21.132], [-0.001, 1.842, 26.823], [0.0, 1.881, 28.725], [1.579, 0.922, 29.386], [1.555, 0.94, 26.223], [-1.588, 4.593, 26.826], [-1.556, 4.574, 28.785], [0.003, 3.669, 29.376], [-0.0, 3.635, 26.213], [3.181, 1.837, 26.823], [3.179, 1.838, 28.771], [4.782, 0.916, 29.37], [4.807, 0.939, 26.217], [1.586, 4.592, 26.822], [1.553, 4.572, 28.771], [3.175, 3.681, 29.384], [3.18, 3.676, 26.194]]}, "run_times": ["r²SCAN+rVV10 relaxation of a strained layer in VASP, 2 runs (32 atoms): 1,285 to 1,535 s each on 16 vCPUs (AMD EPYC).", "r²SCAN and HSE06 levels of a strained layer in VASP, 2 runs (32 atoms): 2,217 to 2,444 s each on 16 vCPUs (AMD EPYC).", "r²SCAN levels of a strained layer, without and with spin–orbit coupling, in VASP, 2 runs (32 atoms): 650 to 875 s each on 16 vCPUs (Intel Xeon).", "r²SCAN relaxation of the superlattice in VASP, 2 runs (96 atoms): 2,038 to 2,684 s each on 60 vCPUs (AMD EPYC, Intel Xeon)."]}